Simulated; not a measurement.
{"formula": "Cs3Ca2I7", "space_group": "I4/mmm", "property": "Bader charges", "method": {"name": "r²SCAN+rVV10, with Bader's analysis of the density", "program": "our DFT code", "known_error": "In our tests on over 100 crystals, our DFT code's and VASP's mean charges of an element differed by 0.01 e in the median, and by about 0.3 e at most, in perchlorates, where our DFT code's match a calculation with all the electrons."}, "notes": ["A Bader charge is not an oxidation state: in a salt it's usually smaller, and in an alloy it also counts how the atoms share the space.", "Our own script averages the atoms' charges, and gives any maximum of the density on a bond between two like atoms of a non-metal or metalloid to those atoms.", "The values leave out spin–orbit coupling.", "The remaining notes are on the crystal's structure and ground state.", "The gap of a halide in r²SCAN+rVV10 is typically 25 to 35% too narrow, by our tests.", "With spin–orbit coupling a gap in r²SCAN+rVV10 is usually too narrow, so it needn't be nearer the real one than the gap without."], "values": {"mean_charges_e": {"Cs": 0.85, "Ca": 1.51, "I": -0.8}, "mean_basin_volumes_Å3": {"Cs": 43.4, "Ca": 14.0, "I": 56.1}}, "structure": {"cell": {"a": 6.083, "c": 31.029}, "sites": [["Cs", "2a", 0, 0, 0], ["Cs", "4e", 0, 0, 0.1796], ["Ca", "4e", 0, 0, 0.3996], ["I", "2b", 0, 0, 0.5], ["I", "4e", 0, 0, 0.3011], ["I", "8g", 0, 0.5, 0.0947]], "relaxed_in": "r²SCAN+rVV10", "starting_structure": "a calculated one from the Alexandria database"}, "ground_state": {"method": "r²SCAN+rVV10", "program": "our DFT code", "energy_above_hull_meV_per_atom": 25, "magnetic_order": "none"}, "notes_on_the_results": {"notes": ["The basins leave out 4% of the cell, where the density is under 0.001 electrons per bohr³."]}, "run_times": {"this_property": ["Our DFT code, r²SCAN+rVV10 single point with Bader charges (12 atoms, 72 k-points): 41 s on 4 vCPUs (Intel Xeon)."]}}